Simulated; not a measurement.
{"formula": "Sc6C2Bi3", "space_group": "I4/mmm", "property": "Bader charges", "method": {"name": "r²SCAN, with Bader's analysis of the density", "program": "our DFT code", "known_error": "In our tests on over 100 crystals, our DFT code's and VASP's mean charges of an element differed by 0.01 e in the median, and by about 0.3 e at most, in perchlorates, where our DFT code's match a calculation with all the electrons."}, "notes": ["Sites are numbered by element in the order of the structure's list, and are given only where an element's atoms differ by 0.05 e or more.", "A Bader charge is not an oxidation state: in a salt it's usually smaller, and in an alloy it also counts how the atoms share the space.", "Our own script averages the atoms' charges, and gives any maximum of the density on a bond between two like atoms of a non-metal or metalloid to those atoms.", "Electrons between the atoms, as in an electride, count as an atom's unless the density has a maximum there.", "The values leave out spin–orbit coupling."], "structure": {"cell": {"a": 4.464, "c": 24.074}, "sites": [["Sc", "4e", 0, 0, 0.3127], ["Sc", "8g", 0, 0.5, 0.0862], ["C", "4e", 0, 0, 0.3999], ["Bi", "2a", 0, 0, 0], ["Bi", "4e", 0, 0, 0.1836]], "relaxed_in": "r²SCAN", "starting_structure": "a calculated one from the Alexandria database"}, "values": {"mean_charges_e": {"Sc": 1.58, "C": -2.15, "Bi": -1.74}, "charges_of_unlike_sites_e": {"Bi1": -1.8, "Bi2": -1.71}, "mean_basin_volumes_Å3": {"Sc": 11.9, "C": 19.2, "Bi": 43.3}}, "ground_state": {"method": "r²SCAN", "program": "our DFT code", "energy_above_hull_meV_per_atom": 45, "magnetic_order": "none"}, "run_times": {"this_property": ["Our DFT code, r²SCAN single point with Bader charges (11 atoms, 400 k-points): 28 s on 4 vCPUs (AMD EPYC)."]}}